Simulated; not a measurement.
{"formula": "Cr2Ru2N", "space_group": "R-3m", "property": "electric field gradients and quadrupole couplings", "method": {"name": "r²SCAN", "program": "dft", "known_error": "In our tests on 74 crystals, none a known magnet or with a U, 83 quadrupole couplings lay typically 10% from the measured ones, but small ones can be far off, and in four salts with nearly degenerate d orbitals Fe's Mössbauer splittings were mostly 1.6 to 3 times too large."}, "notes": ["The gradients are for atoms at rest. Vzz is the tensor's principal value of largest size. A coupling is the size of eQVzz/h, for the isotope's tabulated quadrupole moment Q (Stone, IAEA, INDC(NDS)-0833, 2021).", "The gradients are those of the magnetic state, whose order, uneven filling of the orbitals or slight distortion can give a site a gradient or an asymmetry that the structure's symmetry forbids. Where it makes a site's atoms differ, the largest is given. An NQR line leaves out the hyperfine field of that order, which would split it.", "The remaining notes are on the crystal's structure and ground state.", "r²SCAN can give a metal moments that are too large, or that the real one lacks, and can choose the wrong order.", "r²SCAN puts the magnetic metals Cr, Fe and Co too low in energy beside many of their compounds, so this crystal's energy above the hull may be too high."], "caution": "Some of these results are doubtful; see the notes after them.", "values": {"sites": {"Cr": {"Vzz_1e21_V_per_m2": -1.62, "asymmetry": 0.84, "isotope": "53Cr", "quadrupole_coupling_size_MHz": 5.86, "highest_NQR_line_MHz": 3.26}, "Ru": {"Vzz_1e21_V_per_m2": 0.97, "asymmetry": 0.95, "isotope": "101Ru", "quadrupole_coupling_size_MHz": 10.8, "highest_NQR_line_MHz": 2.87}, "N": {"Vzz_1e21_V_per_m2": 0.56, "asymmetry": 0.29, "Vzz_axis": "at 40° to its shortest bond (to Cr)", "isotope": "14N", "quadrupole_coupling_size_MHz": 0.276, "highest_NQR_line_MHz": 0.227}}}, "structure": {"cell": {"a": 2.713, "c": 26.473}, "sites": [["Cr", "6c", 0, 0, 0.3796], ["Ru", "6c", 0, 0, 0.124], ["N", "3a", 0, 0, 0]], "relaxed_in": "r²SCAN", "starting_structure": "a calculated one, made by putting other elements into a structure from the Materials Project or the Crystallography Open Database and relaxing it with the learned potential PET-OMat"}, "ground_state": {"method": "r²SCAN", "program": "dft", "energy_above_hull_meV_per_atom": 170, "magnetic_order": "antiferromagnetic"}, "notes_on_the_results": {"notes": ["By Löwdin's projections, N's p orbital along the axis of Vzz holds 1.40 electrons, and the two across it 1.40 each on average. These counts move charge from anions to cations, so they compare only between sites with like neighbours, and to about 0.03 electron. In our tests an imbalance of under 0.2 electron followed the gradient poorly.", "At Cr and Ru, a coarser mesh of k-points may change the gradient by up to a quarter, or by 0.04 × 10²¹ V/m² where it is small.", "Where the asymmetry is near 1, Vzz's sign and axis say little.", "The remaining notes are on the crystal's structure and ground state.", "In its magnetic order, a distortion strains the crystal by up to 0.2% and shifts atoms by up to 0.02 Å, which is averaged out in the structure that is given."]}, "run_times": {"this_property": ["r²SCAN single point with electric field gradients, 2 runs (20 atoms, spin-polarised): 80 s (405 k-points) and 2.7 min (864 k-points) on 16 vCPUs (AMD EPYC).", "r²SCAN single point (20 atoms, 600 k-points, spin-polarised): 1.9 min on 16 vCPUs (AMD EPYC).", "Together these used 95 vCPU-minutes."]}}